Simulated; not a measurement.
{"material": "monolayer WSi₂N₄ on ZrTe₂", "family": "contacts to monolayer semiconductors", "design": {"channel": "WSi2N4", "contact": "ZrTe2", "face": null}, "system": "monolayer WSi₂N₄ on ZrTe₂", "channel": "WSi₂N₄", "contact": "ZrTe₂", "contact_structure": "1T", "contact_face": "(0001)", "method": "One unstrained sheet on a slab of the contact, relaxed in r²SCAN+rVV10 by our DFT code, with 0.1 eV of Gaussian smearing, from a structure that the learned potential PET-MAD had chosen and relaxed. The free sheet's HSE06 band edges, with spin–orbit shifts from r²SCAN in VASP, are placed by the electrostatic potential at the sheet's innermost atoms. The values are the cells' weighted mean.", "check_against_measurements": {"summary": "Against published spectra of 18 monolayers on clean conductors (such as those of Bruix et al.), hole barriers were 0.20 eV off (root mean square, and 0.64 at worst), and the change from one channel to another 0.13 eV off, while three monolayer transistors' electron barriers (Xing et al. and Liu et al.) were 0.16 to 0.63 eV under the calculated ones. The change from one contact to another is much less sure: in those spectra it was 0.23 eV off, no better than predicting no change (0.20), and in devices, mostly of thicker flakes that were calculated as one sheet, it was 0.34 eV off against 0.42, a gain that rests on one laboratory's series, with only 5 of 14 large calculated changes measured at half their size or more. One more measured contact gave no result, as its relaxation didn't settle. A later comparison, with one spectrum each of MoSSe, WSSe, PtTe₂, phosphorene, arsenene and PbI₂ (such as that of Sakano et al.), was worse: their hole barriers were 0.38 eV off (0.73 for phosphorene), and a change of channel 0.41 eV, against 0.73 for predicting none. Beyond those, only the dichalcogenides of Mo and W, PtSe₂, InSe and GaSe were compared. The other properties, the metallic compounds and most of the other contacts weren't.", "properties": {"electron barrier": {"bar": "missed, with an error of 0.23 eV in a change of contact in spectra, against 0.20 for predicting no change, though it met the bar in devices and, over all the spectra, for a change of channel", "least_change_taken_as_resolved": "0.45 eV"}, "hole barrier": {"bar": "missed, with an error of 0.23 eV in a change of contact in spectra, against 0.20 for predicting no change, though it met the bar in devices and, over all the spectra, for a change of channel", "least_change_taken_as_resolved": "0.45 eV"}}, "failed": {"a barrier's change between two contacts, against spectra": "an error in a change of 0.23 eV, against a bar of 0.40 and 0.20 for predicting no change, though it beat that against devices"}}, "limits": "This is an ideal, clean and static contact to an undoped sheet, unlike a metal that is evaporated straight onto one. The free sheet's edges are moved rigidly, which leaves out the contact's screening of the gap and the mixing of their states. Barriers read from transistors can be far lower. Only pure Fe, Co and Ni have spin, and no charge density wave is looked for, though a contact's free top layer can relax into one. The sheet can shift one thin slab's work function by up to about 0.3 eV.", "definitions": "The electron barrier is the sheet's conduction edge less the Fermi level, and the hole barrier the Fermi level less its valence edge. The spacing is between the two facing planes of atoms. The work of separation parts the two without letting either relax.", "free_sheet": {"structure": "MoSi₂N₄ type (α₁)", "lattice_A": [2.892, 2.892], "ionisation_energy_eV": 5.548, "electron_affinity_eV": 2.854}, "values": {"electron_barrier_eV": 1.987, "hole_barrier_eV": 0.707, "work_function_of_slab_underside_eV": 5.003, "vacuum_level_change_on_adding_sheet_eV": -0.158, "rigid_work_of_separation_J_per_m2": 0.273, "spacing_between_outer_planes_A": 3.524}, "cells": [{"contact_thickness": "2 layers", "contact_strains": [-0.0126, -0.0126], "area_A2": 94.15, "weight": 1, "values": {"electron_barrier_eV": 1.987, "hole_barrier_eV": 0.707, "work_function_of_slab_underside_eV": 5.003, "vacuum_level_change_on_adding_sheet_eV": -0.158, "rigid_work_of_separation_J_per_m2": 0.273, "spacing_between_outer_planes_A": 3.524}, "largest_force_eV_per_A": 0.017, "structure_from_learned_potential": {"cell_A": [[-2.892, 10.018, 0.0], [-7.23, -7.513, 0.0], [0.0, 0.0, 35.131]], "symbols": ["W", "N", "Si", "N", "N", "Si", "N", "W", "N", "Si", "N", "N", "Si", "N", "W", "N", "Si", "N", "N", "Si", "N", "W", "N", "Si", "N", "N", "Si", "N", "W", "N", "Si", "N", "N", "Si", "N", "W", "N", "Si", "N", "N", "Si", "N", "W", "N", "Si", "N", "N", "Si", "N", "W", "N", "Si", "N", "N", "Si", "N", "W", "N", "Si", "N", "N", "Si", "N", "W", "N", "Si", "N", "N", "Si", "N", "W", "N", "Si", "N", "N", "Si", "N", "W", "N", "Si", "N", "N", "Si", "N", "W", "N", "Si", "N", "N", "Si", "N", "Te", "Te", "Te", "Te", "Te", "Te", "Te", "Zr", "Zr", "Zr", "Zr", "Zr", "Zr", "Zr", "Te", "Te", "Te", "Te", "Te", "Te", "Te", "Te", "Te", "Te", "Te", "Te", "Te", "Te", "Zr", "Zr", "Zr", "Zr", "Zr", "Zr", "Zr", "Te", "Te", "Te", "Te", "Te", "Te", "Te"], "positions_A": [[-8.14, 3.16, 24.624], [-8.141, 4.83, 25.896], [-8.142, 4.828, 27.622], [-6.695, 3.994, 28.13], [-8.14, 4.83, 23.359], [-8.138, 4.832, 21.629], [-6.693, 4.0, 21.13], [-9.586, 5.666, 24.626], [-9.587, 7.335, 25.897], [-9.587, 7.332, 27.622], [-8.141, 6.498, 28.131], [-9.587, 7.336, 23.36], [-9.584, 7.337, 21.63], [-8.136, 6.504, 21.143], [-11.032, 8.171, 24.625], [-11.033, 9.84, 25.894], [-11.033, 9.837, 27.62], [-9.587, 9.003, 28.13], [-11.032, 9.84, 23.352], [-11.03, 9.841, 21.619], [-9.58, 9.005, 21.13], [-6.694, 5.665, 24.629], [-6.695, 7.335, 25.898], [-6.696, 7.332, 27.623], [-5.249, 6.498, 28.131], [-6.694, 7.335, 23.367], [-6.692, 7.336, 21.642], [-5.25, 6.502, 21.142], [-8.141, 8.171, 24.629], [-8.142, 9.84, 25.896], [-8.142, 9.837, 27.622], [-6.695, 9.003, 28.131], [-8.14, 9.84, 23.359], [-8.137, 9.841, 21.629], [-6.691, 9.002, 21.142], [-9.587, 10.675, 24.624], [-9.587, 12.344, 25.894], [-9.588, 12.341, 27.62], [-8.141, 11.507, 28.13], [-9.586, 12.344, 23.353], [-9.584, 12.345, 21.619], [-8.136, 11.509, 21.127], [-5.247, 8.17, 24.629], [-5.249, 9.84, 25.897], [-5.249, 9.837, 27.622], [-3.803, 9.003, 28.13], [-5.248, 9.84, 23.359], [-5.246, 9.84, 21.629], [-3.803, 9.004, 21.129], [-6.694, 10.674, 24.626], [-6.695, 12.344, 25.896], [-6.696, 12.342, 27.621], [-5.249, 11.507, 28.13], [-6.694, 12.344, 23.356], [-6.691, 12.345, 21.624], [-5.245, 11.509, 21.126], [-8.14, 13.178, 24.625], [-8.141, 14.848, 25.897], [-8.141, 14.846, 27.622], [-6.695, 14.012, 28.13], [-8.14, 14.848, 23.359], [-8.138, 14.849, 21.629], [-6.694, 14.015, 21.126], [-2.356, 8.17, 24.623], [-2.357, 9.839, 25.894], [-2.358, 9.837, 27.62], [-0.911, 9.003, 28.129], [-2.356, 9.84, 23.352], [-2.354, 9.84, 21.618], [-0.908, 9.006, 21.118], [-3.801, 10.674, 24.625], [-3.803, 12.344, 25.896], [-3.804, 12.341, 27.621], [-2.357, 11.507, 28.13], [-3.802, 12.344, 23.356], [-3.8, 12.346, 21.625], [-2.354, 11.513, 21.127], [-5.248, 13.179, 24.625], [-5.249, 14.848, 25.896], [-5.25, 14.846, 27.621], [-3.803, 14.011, 28.13], [-5.248, 14.848, 23.356], [-5.247, 14.849, 21.624], [-3.799, 14.016, 21.127], [-6.694, 15.683, 24.626], [-6.694, 17.353, 25.896], [-6.695, 17.35, 27.622], [-5.249, 16.516, 28.13], [-6.694, 17.353, 23.358], [-6.692, 17.353, 21.628], [-5.248, 16.518, 21.126], [-0.012, -0.011, 17.584], [-2.293, 3.209, 17.595], [-3.95, -0.36, 17.586], [-5.604, -3.956, 17.585], [-4.554, 6.429, 17.587], [-6.221, 2.845, 17.582], [-7.875, -0.72, 17.582], [-2.085, 0.933, 15.803], [-4.359, 4.148, 15.802], [-6.013, 0.57, 15.791], [-7.668, -3.004, 15.802], [-3.74, -2.647, 15.812], [-8.282, 3.793, 15.79], [-2.709, 7.731, 15.791], [-1.884, -1.322, 14.002], [-4.147, 1.898, 13.998], [-5.8, -1.687, 14.002], [-7.458, -5.258, 13.998], [-6.418, 5.121, 14.002], [-8.074, 1.538, 13.99], [-2.498, 5.471, 13.998], [0.0, 0.0, 10.59], [-2.272, 3.22, 10.59], [-3.925, -0.358, 10.59], [-5.577, -3.936, 10.59], [-4.544, 6.44, 10.59], [-6.197, 2.862, 10.59], [-7.849, -0.716, 10.59], [-2.066, 0.954, 8.798], [-4.338, 4.174, 8.798], [-5.99, 0.596, 8.798], [-7.643, -2.981, 8.798], [-3.718, -2.624, 8.798], [-8.262, 3.816, 8.798], [-2.685, 7.752, 8.798], [-1.859, -1.312, 7.0], [-4.131, 1.908, 7.0], [-5.784, -1.67, 7.0], [-7.436, -5.247, 7.0], [-6.403, 5.128, 7.0], [-8.056, 1.55, 7.0], [-2.479, 5.486, 7.0]]}, "structure_after_dft": {"cell_A": [[-2.892, 10.018, 0.0], [-7.23, -7.513, 0.0], [0.0, 0.0, 35.131]], "symbols": ["W", "N", "Si", "N", "N", "Si", "N", "W", "N", "Si", "N", "N", "Si", "N", "W", "N", "Si", "N", "N", "Si", "N", "W", "N", "Si", "N", "N", "Si", "N", "W", "N", "Si", "N", "N", "Si", "N", "W", "N", "Si", "N", "N", "Si", "N", "W", "N", "Si", "N", "N", "Si", "N", "W", "N", "Si", "N", "N", "Si", "N", "W", "N", "Si", "N", "N", "Si", "N", "W", "N", "Si", "N", "N", "Si", "N", "W", "N", "Si", "N", "N", "Si", "N", "W", "N", "Si", "N", "N", "Si", "N", "W", "N", "Si", "N", "N", "Si", "N", "Te", "Te", "Te", "Te", "Te", "Te", "Te", "Zr", "Zr", "Zr", "Zr", "Zr", "Zr", "Zr", "Te", "Te", "Te", "Te", "Te", "Te", "Te", "Te", "Te", "Te", "Te", "Te", "Te", "Te", "Zr", "Zr", "Zr", "Zr", "Zr", "Zr", "Zr", "Te", "Te", "Te", "Te", "Te", "Te", "Te"], "positions_A": [[-8.148, 3.151, 24.582], [-8.149, 4.82, 25.835], [-8.149, 4.821, 27.57], [-6.703, 3.986, 28.063], [-8.149, 4.821, 23.335], [-8.149, 4.821, 21.602], [-6.704, 3.988, 21.108], [-9.595, 5.656, 24.584], [-9.596, 7.325, 25.836], [-9.595, 7.325, 27.57], [-8.149, 6.49, 28.064], [-9.595, 7.326, 23.335], [-9.595, 7.326, 21.603], [-8.148, 6.492, 21.119], [-11.041, 8.16, 24.583], [-11.041, 9.83, 25.834], [-11.04, 9.83, 27.568], [-9.595, 8.995, 28.063], [-11.041, 9.83, 23.329], [-11.041, 9.829, 21.594], [-9.592, 8.994, 21.108], [-6.703, 5.655, 24.586], [-6.702, 7.325, 25.837], [-6.702, 7.325, 27.571], [-5.256, 6.49, 28.064], [-6.703, 7.325, 23.34], [-6.703, 7.325, 21.609], [-5.26, 6.49, 21.116], [-8.149, 8.16, 24.586], [-8.149, 9.831, 25.835], [-8.148, 9.83, 27.57], [-6.703, 8.995, 28.064], [-8.148, 9.83, 23.334], [-8.148, 9.829, 21.601], [-6.702, 8.992, 21.117], [-9.595, 10.664, 24.582], [-9.595, 12.334, 25.834], [-9.594, 12.334, 27.568], [-8.149, 11.5, 28.062], [-9.595, 12.334, 23.33], [-9.595, 12.334, 21.594], [-8.148, 11.497, 21.104], [-5.256, 8.16, 24.586], [-5.256, 9.83, 25.835], [-5.257, 9.83, 27.569], [-3.81, 8.995, 28.062], [-5.256, 9.83, 23.334], [-5.256, 9.829, 21.601], [-3.813, 8.993, 21.106], [-6.702, 10.665, 24.584], [-6.702, 12.334, 25.834], [-6.702, 12.334, 27.569], [-5.257, 11.5, 28.063], [-6.702, 12.334, 23.331], [-6.702, 12.333, 21.596], [-5.256, 11.498, 21.104], [-8.149, 13.168, 24.583], [-8.148, 14.838, 25.835], [-8.148, 14.838, 27.57], [-6.702, 14.004, 28.063], [-8.149, 14.838, 23.334], [-8.15, 14.838, 21.601], [-6.705, 14.004, 21.104], [-2.365, 8.16, 24.582], [-2.365, 9.83, 25.833], [-2.365, 9.83, 27.568], [-0.919, 8.995, 28.062], [-2.364, 9.83, 23.329], [-2.365, 9.83, 21.594], [-0.919, 8.995, 21.098], [-3.81, 10.665, 24.583], [-3.811, 12.334, 25.834], [-3.811, 12.334, 27.569], [-2.365, 11.499, 28.062], [-3.81, 12.334, 23.331], [-3.811, 12.334, 21.597], [-2.364, 11.501, 21.104], [-5.257, 13.169, 24.582], [-5.257, 14.838, 25.834], [-5.257, 14.838, 27.568], [-3.811, 14.004, 28.063], [-5.257, 14.839, 23.331], [-5.258, 14.838, 21.596], [-3.81, 14.005, 21.105], [-6.702, 15.673, 24.584], [-6.702, 17.343, 25.835], [-6.702, 17.343, 27.569], [-5.256, 16.508, 28.062], [-6.703, 17.343, 23.333], [-6.704, 17.342, 21.6], [-5.258, 16.508, 21.103], [0.0, -0.003, 17.584], [-2.276, 3.217, 17.587], [-3.93, -0.354, 17.582], [-5.585, -3.944, 17.581], [-4.541, 6.438, 17.582], [-6.202, 2.854, 17.584], [-7.858, -0.715, 17.583], [-2.067, 0.952, 15.788], [-4.342, 4.168, 15.789], [-5.995, 0.591, 15.784], [-7.649, -2.984, 15.788], [-3.722, -2.627, 15.794], [-8.265, 3.811, 15.784], [-2.69, 7.75, 15.782], [-1.866, -1.314, 13.997], [-4.134, 1.906, 13.996], [-5.786, -1.675, 13.998], [-7.44, -5.249, 13.996], [-6.405, 5.128, 13.998], [-8.059, 1.548, 13.992], [-2.483, 5.482, 13.995], [0.0, 0.0, 10.776], [-2.272, 3.22, 10.776], [-3.925, -0.358, 10.776], [-5.577, -3.936, 10.776], [-4.544, 6.44, 10.776], [-6.197, 2.862, 10.776], [-7.849, -0.716, 10.776], [-2.066, 0.954, 8.986], [-4.338, 4.174, 8.986], [-5.99, 0.596, 8.986], [-7.643, -2.981, 8.986], [-3.718, -2.624, 8.986], [-8.262, 3.816, 8.986], [-2.685, 7.752, 8.986], [-1.859, -1.312, 7.188], [-4.131, 1.908, 7.188], [-5.784, -1.67, 7.188], [-7.436, -5.247, 7.188], [-6.403, 5.128, 7.188], [-8.056, 1.55, 7.188], [-2.479, 5.486, 7.188]]}}], "run_times": ["starting structure from the learned potential PET-MAD (133 atoms): 75 s on 16 vCPUs (AMD EPYC).", "r²SCAN+rVV10 relaxation in our DFT code (133 atoms): 487 s on 60 vCPUs (AMD EPYC).", "r²SCAN+rVV10 single point in our DFT code (133 atoms): 158 s on 60 vCPUs (AMD EPYC).", "r²SCAN+rVV10 single points on the whole and its two parts in our DFT code (133 atoms): 230 s on 60 vCPUs (AMD EPYC)."]}